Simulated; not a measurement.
{"formula": "Ta3NiC", "space_group": "Cmcm", "property": "relaxed structure and formation energy", "method": {"name": "r²SCAN", "program": "dft", "known_error": "On alloys and other crystals with few anions or none in our tests, it missed measured formation enthalpies by 0.05 eV per atom and volumes by 1.5% on average. Its competing phases and elements may have used any of our builds. Put on one zero, their energies agreed within 0.13 meV per atom in nine of ten, but about one magnetic run in fifty ended in another state."}, "notes": ["A learned potential took the relaxation's first steps, and DFT finished it. No distortion of lower symmetry was looked for, except any that an order of spins or orbitals brings, so the crystal may be unstable against one.", "The values with spin–orbit coupling rest on a further run, with no atom moved. All the others leave it out.", "The hull is built from a list of measured and predicted phases of these elements, in the same method. Most of those were relaxed by a learned potential and then loosely by DFT, which in a few left the potential's cell as it was.", "In our tests the cohesive energies of 22 transition metals missed by 0.4 eV per atom on average, and a compound carries its elements' errors in proportion.", "The states at the Fermi level are averaged over about 0.1 eV.", "A label such as Ta1 counts that element's sites, in the structure's order.", "The formation energy is relative to bcc Ta, ferromagnetic fcc Ni and graphite.", "Our list of phases has no other structure of this formula, so none was compared."], "values": {"formation_energy_eV_per_atom": -0.479, "energy_above_hull_meV_per_atom": 58, "cohesive_energy_eV_per_atom": 7.71, "band_gap_eV": 0.0, "states_at_fermi_level_per_eV_per_atom": 0.71, "unenhanced_sommerfeld_coefficient_mJ_per_K2_per_mol_of_atoms": 1.68, "density_g_per_cm3": 14.6, "volume_Å3_per_atom": 13.96, "magnetic_order": "none", "formation_energy_with_spin_orbit_eV_per_atom": -0.485, "band_gap_with_spin_orbit_eV": 0.0, "states_at_fermi_level_with_spin_orbit_per_eV_per_atom": 0.72, "dimensions_of_bonding": 3, "is_polar": false, "nearest_neighbours_Å": {"Ta–C": 2.17, "Ta–Ni": 2.53}, "neighbours": {"Ta1": "2 C at 2.18 Å (148° apart), 2 Ni at 2.53 Å and 10 Ta (4 at 3.04, 4 at 3.12 and 2 at 3.18 Å)", "Ta2": "2 C at 2.17 Å (94° apart), 3 Ni (2 at 2.60 and 1 at 2.82 Å) and 10 Ta at 2.97 to 3.25 Å", "Ni": "8 Ta (2 at 2.53, 4 at 2.60 and 2 at 2.82 Å)", "C": "6 Ta (4 at 2.17 and 2 at 2.18 Å) [CTa₆ octahedron, angles 86 to 94°]"}, "shortest_distances_of_other_pairs_Å": {"Ni–Ni": 3.18}, "lowest_mixture_of_other_formulas": [{"formula": "Ta4Ni2C", "space_group": "Fd-3m", "share_of_atoms": 0.7, "formation_energy_eV_per_atom": -0.468, "structure_is_from": "the Materials Project"}, {"formula": "Ta2C", "space_group": "P-3m1", "share_of_atoms": 0.3, "formation_energy_eV_per_atom": -0.698, "structure_is_from": "the Materials Project"}], "energy_above_that_mixture_meV_per_atom": 58}, "structure": {"cell": {"a": 3.179, "b": 10.482, "c": 8.379}, "sites": [["Ta", "4c", 0, 0.0582, 0.25], ["Ta", "8f", 0, 0.3659, 0.0562], ["Ni", "4c", 0, 0.7462, 0.25], ["C", "4a", 0, 0, 0]], "relaxed_in": "r²SCAN", "before_relaxation": {"source": "a calculated one from the Alexandria database", "space_group": "Cmcm", "cell": {"a": 3.202, "b": 10.531, "c": 8.429}, "sites": [["Ta", "4c", 0, 0.0572, 0.25], ["Ta", "8f", 0, 0.3664, 0.0555], ["Ni", "4c", 0, 0.7462, 0.25], ["C", "4a", 0, 0, 0]]}}, "notes_on_the_results": {"notes": ["No lower state came from starting with parallel or opposed spins."]}, "run_times": {"relaxation_and_ground_state": ["The learned potential PET-OMat, first guess at the structure, which DFT may not use (10 atoms): 6 s on 4 vCPUs (AMD EPYC).", "r²SCAN single point, 7 runs (10 atoms): from 16 s (288 k-points, light settings) to 44 s (288 k-points, spin-polarised, light settings) on 4 vCPUs (Intel Xeon), summing to 3.4 min.", "r²SCAN single point, 4 runs (20 atoms, 144 k-points, spin-polarised, light settings): 16 to 27 s each on 16 vCPUs (Intel Xeon), summing to 84 s.", "r²SCAN relaxation (10 atoms, 288 k-points, 6 steps): 13 s on 16 vCPUs (Intel Xeon).", "r²SCAN single point with band energies (10 atoms, 324 k-points, bands at 286 k-points): 11 s on 16 vCPUs (Intel Xeon).", "r²SCAN single point with density of states (10 atoms, 144 k-points, 1,152-point k-mesh for the density of states): 8 s on 16 vCPUs (Intel Xeon).", "r²SCAN+SOC single point with density of states (10 atoms, 144 k-points, 1,152-point k-mesh for the density of states): 22 s on 16 vCPUs (Intel Xeon).", "Together these used 51 vCPU-minutes."]}}